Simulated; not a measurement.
{"formula": "CrN", "space_group": "Pmmn", "property": "the elastic constants, and the bulk, shear and Young's moduli", "method": {"name": "small strains, starting from the crystal as relaxed in revPBE+D3", "program": "our DFT code", "run_in": "revPBE+D3", "as_run": ["Our DFT code strained the relaxed crystal, in revPBE+D3."], "by_quantity": ["elastic constant C₁₁, elastic constant C₁₂, elastic constant C₁₃, elastic constant C₃₃, elastic constant C₄₄, elastic constant C₆₆: revPBE+D3; in the listed cell's axes, as a mean over any domains of the calculated Pmmn structure"], "in_general": "The cell is strained slightly along each independent direction, its atoms are relaxed, and the elastic constants are read from the stresses, in the ground state's own method and magnetic order. The moduli are Hill's means for a dense polycrystal at 0 K. They say how a perfect crystal gives at first, and nothing of when it yields or breaks. Our DFT code, VASP or ABINIT gives the forces and stresses, and our own scripts fit the constants to them. Outside our DFT code they also relax the atoms, and they correct VASP's stress for its cutoff."}, "notes": ["Our DFT code strained the relaxed crystal, in revPBE+D3."], "structure": {"origin_choice": 2, "cell": {"a": 2.971, "b": 4.047, "c": 2.826}, "sites": [["Cr", "2a", 0.25, 0.25, 0.2039], ["N", "2b", 0.25, 0.75, 0.2883]], "relaxed_in": "revPBE+D3", "starting_structure": "a measured one from the Crystallography Open Database"}, "values": {"bulk_modulus_in_GPa": 263, "shear_modulus_in_GPa": 164, "Young's_modulus_in_GPa": 406}, "notes_on_the_results": {"notes": ["Elastic constants in GPa (atoms relaxed under strains of about 2%, x along a and y in the plane of a and b): C₁₁ = 559, C₁₂ = 92.1, C₁₃ = 218, C₂₂ = 554, C₂₃ = 90.7, C₃₃ = 462, C₄₄ = 98.9, C₅₅ = 258, C₆₆ = 127.", "A polycrystal, by Hill's mean: bulk modulus 263 GPa, shear modulus 164 GPa, Young's modulus 406 GPa, Poisson's ratio 0.24."]}, "run_times": {"this_calculation": ["Our DFT code, revPBE+D3 relaxation in a fixed cell for the elastic constants, 7 runs (8 atoms, 4,692 k-points, spin-polarised): from 66 s (3 steps) to 5.6 min (4 steps) on 16 vCPUs (Intel Xeon), summing to 21 min."]}}